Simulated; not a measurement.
{"formula": "InSbSe", "space_group": "Cm", "property": "electric field gradients and quadrupole couplings", "method": {"name": "r²SCAN+rVV10", "program": "dft", "known_error": "In our tests on 74 crystals, 83 quadrupole couplings of various elements lay typically 10% from the measured ones, and within 25% four times in five, though small ones can be far off."}, "notes": ["The gradients are for atoms at rest. Vzz is the tensor's principal value of largest size. A coupling is the size of eQVzz/h, for the isotope's tabulated quadrupole moment Q (Stone, IAEA, INDC(NDS)-0833, 2021). A site's number counts its element's sites in the structure's order.", "Spin–orbit coupling is left out, which can move the gradients at and beside In and Sb. In our tests it moved some heavy elements' by next to nothing, and Bi's in Bi₂Se₃ by over half.", "The remaining notes are on the crystal's structure and ground state.", "The gap in r²SCAN+rVV10 is typically 20 to 30% too narrow, by our tests."], "caution": "Some of these results are doubtful; see the notes after them.", "structure": {"cell": {"a": 15.952, "b": 4.063, "c": 6.801, "beta": 114.14}, "sites": [["In", "2a", 0, 0, 0], ["In", "2a", 0.4903, 0, 0.4518], ["Sb", "2a", 0.1882, 0, 0.2714], ["Sb", "2a", 0.6816, 0, 0.5589], ["Se", "2a", 0.4206, 0, 0.7426], ["Se", "2a", 0.8943, 0, 0.2162]], "relaxed_in": "r²SCAN+rVV10", "starting_structure": "a calculated one from the Alexandria database"}, "values": {"sites": {"In1": {"Vzz_1e21_V_per_m2": -11.2, "asymmetry": 0.03, "isotope": "115In", "quadrupole_coupling_size_MHz": 208, "highest_NQR_line_MHz": 34.7}, "In2": {"Vzz_1e21_V_per_m2": -10.7, "asymmetry": 0.13, "isotope": "115In", "quadrupole_coupling_size_MHz": 199, "highest_NQR_line_MHz": 33.2}, "Sb1": {"Vzz_1e21_V_per_m2": -17.0, "asymmetry": 0.27, "Vzz_axis": "along a", "isotope": "121Sb", "quadrupole_coupling_size_MHz": 223, "highest_NQR_line_MHz": 66.1}, "Sb2": {"Vzz_1e21_V_per_m2": -16.5, "asymmetry": 0.23, "Vzz_axis": "at 42° to its shortest bond (to In)", "isotope": "121Sb", "quadrupole_coupling_size_MHz": 216, "highest_NQR_line_MHz": 64.2}, "Se1": {"Vzz_1e21_V_per_m2": -8.79, "asymmetry": 0.05}, "Se2": {"Vzz_1e21_V_per_m2": -4.07, "asymmetry": 0.91}}}, "ground_state": {"method": "r²SCAN+rVV10", "program": "dft", "energy_above_hull_meV_per_atom": 29, "magnetic_order": "none"}, "notes_on_the_results": {"notes": ["By Löwdin's projections, Sb1's p orbital along the axis of Vzz holds 1.23 electrons, and the two across it 0.98 each on average; Sb2's p orbital along the axis of Vzz holds 1.25 electrons, and the two across it 0.98 each on average. These counts move charge from anions to cations, so they compare only between sites with like neighbours, and to about 0.03 electron. In our tests such counts followed large changes of a gradient, but not always those of about 10%.", "Where the asymmetry is near 1, Vzz's sign and axis say little."]}, "run_times": {"this_property": ["r²SCAN+rVV10 single point with electric field gradients (6 atoms, 192 k-points): 25 s on 4 vCPUs (AMD EPYC).", "r²SCAN+rVV10 single point (6 atoms, 192 k-points): 41 s on 4 vCPUs (AMD EPYC).", "Together these used 4.4 vCPU-minutes."]}}